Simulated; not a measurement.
{"series": "Ions by the loss of X from WF5X, in the gas", "what_changes": "the ligand X", "about": "These values are gathered from the members' own records, and the series may have further members that aren't given here. A pair of members is compared in the methods that have both. The methods disagree on it if two put it in opposite orders, each by more than any stated margin, and it's otherwise too close to tell if one is within that margin. Signs are counted likewise. A percentage is null where the mean size is within the margin. Agreement between methods doesn't show that they're right.", "quantities": [{"quantity": "the threshold at 0 K of dissociative attachment, with the electron on what is lost, in eV", "methods_and_checks": ["A threshold is the least energy that an electron has to bring for the parts at rest, with no barrier or resonance calculated, and a negative one means that the step gives out energy. Single points in PySCF, in a triple-zeta basis with diffuse functions (quadruple zeta for CCSD(T)), on ωB97X-D3(BJ) structures, with a shared spin–orbit shift and, unless the value is vertical, zero-point energy. A member may never have been made. Each ion has the lowest form that any start reached. Other isomers weren't searched for, and may lie lower. Thresholds of attachment aren't checked against measurements."], "members": [{"member": "e⁻ + WHF5 → WF5 + H⁻ (X = H)", "ωB97M-V": 1.15, "PBE0-D3(BJ)": 1.38, "r²SCAN-D4": 1.56, "B2GP-PLYP-D3(BJ)": 1.44, "CCSD(T)": 1.27}, {"member": "e⁻ + WEtF5 → WF5 + C2H5⁻ (X = Et)", "ωB97M-V": 2.09, "PBE0-D3(BJ)": 2.29, "r²SCAN-D4": 2.5, "B2GP-PLYP-D3(BJ)": 2.32}, {"member": "e⁻ + W(iPr)F5 → WF5 + iPr⁻ (X = iPr, isopropyl)", "ωB97M-V": 2.07, "PBE0-D3(BJ)": 2.22, "r²SCAN-D4": 2.4, "B2GP-PLYP-D3(BJ)": 2.29}, {"member": "e⁻ + W(tBu)F5 → WF5 + tBu⁻ (X = tBu, tert-butyl)", "ωB97M-V": 1.8, "PBE0-D3(BJ)": 1.9, "r²SCAN-D4": 2.07, "B2GP-PLYP-D3(BJ)": 2.02}, {"member": "e⁻ + W(CF3)F5 → WF5 + CF3⁻ (X = CF3, trifluoromethyl)", "ωB97M-V": -0.14, "PBE0-D3(BJ)": 0.18, "r²SCAN-D4": 0.47, "B2GP-PLYP-D3(BJ)": 0.09}, {"member": "e⁻ + W(vinyl)F5 → WF5 + C2H3⁻ (X = vinyl, vinyl)", "ωB97M-V": 1.59, "PBE0-D3(BJ)": 1.86, "r²SCAN-D4": 2.09, "B2GP-PLYP-D3(BJ)": 1.9}, {"member": "e⁻ + WPhF5 → WF5 + Ph⁻ (X = Ph)", "ωB97M-V": 1.26, "PBE0-D3(BJ)": 1.55, "r²SCAN-D4": 1.78, "B2GP-PLYP-D3(BJ)": 1.62}, {"member": "e⁻ + W(SiMe3)F5 → WF5 + SiMe3⁻ (X = SiMe3, trimethylsilyl)", "ωB97M-V": 1.04, "PBE0-D3(BJ)": 1.18, "r²SCAN-D4": 1.34, "B2GP-PLYP-D3(BJ)": 1.29}, {"member": "e⁻ + WF6 → WF5 + F⁻ (X = F)", "ωB97M-V": 1.58, "PBE0-D3(BJ)": 1.73, "r²SCAN-D4": 2.13, "B2GP-PLYP-D3(BJ)": 1.71, "CCSD(T)": 1.67}, {"member": "e⁻ + WF5Cl → WF5 + Cl⁻ (X = Cl)", "ωB97M-V": -0.48, "PBE0-D3(BJ)": -0.24, "r²SCAN-D4": 0.1, "B2GP-PLYP-D3(BJ)": -0.19, "CCSD(T)": -0.32}, {"member": "e⁻ + WF5(NCO) → WF5 + NCO⁻ (X = NCO, isocyanato)", "ωB97M-V": 0.06, "PBE0-D3(BJ)": 0.37, "r²SCAN-D4": 0.7, "B2GP-PLYP-D3(BJ)": 0.36}, {"member": "e⁻ + WF5(NH2) → WF5 + NH2⁻ (X = NH2, amido)", "ωB97M-V": 2.56, "PBE0-D3(BJ)": 2.78, "r²SCAN-D4": 3.01, "B2GP-PLYP-D3(BJ)": 2.79, "CCSD(T)": 2.65}, {"member": "e⁻ + WF5(NHMe) → WF5 + NHMe⁻ (X = NHMe, methylamido)", "ωB97M-V": 2.74, "PBE0-D3(BJ)": 2.95, "r²SCAN-D4": 3.18, "B2GP-PLYP-D3(BJ)": 3.07}, {"member": "e⁻ + WF5(NHtBu) → WF5 + NHtBu⁻ (X = NHtBu, tert-butylamido)", "ωB97M-V": 2.41, "PBE0-D3(BJ)": 2.62, "r²SCAN-D4": 2.79, "B2GP-PLYP-D3(BJ)": 2.75}, {"member": "e⁻ + WF5(NEtMe) → WF5 + NEtMe⁻ (X = NEtMe, ethylmethylamido)", "ωB97M-V": 2.38, "PBE0-D3(BJ)": 2.54, "r²SCAN-D4": 2.75, "B2GP-PLYP-D3(BJ)": 2.77}, {"member": "e⁻ + WF5(NEt2) → WF5 + NEt2⁻ (X = NEt2, diethylamido)", "ωB97M-V": 2.31, "PBE0-D3(BJ)": 2.48, "r²SCAN-D4": 2.67, "B2GP-PLYP-D3(BJ)": 2.73}, {"member": "e⁻ + WF5(NiPr2) → WF5 + NiPr2⁻ (X = NiPr2, diisopropylamido)", "ωB97M-V": 2.17, "PBE0-D3(BJ)": 2.33, "r²SCAN-D4": 2.51, "B2GP-PLYP-D3(BJ)": 2.6}, {"member": "e⁻ + WF5(OH) → WF5 + OH⁻ (X = OH, hydroxo)", "ωB97M-V": 2.29, "PBE0-D3(BJ)": 2.48, "r²SCAN-D4": 2.78, "B2GP-PLYP-D3(BJ)": 2.45, "CCSD(T)": 2.34}, {"member": "e⁻ + WF5(OEt) → WF5 + OEt⁻ (X = OEt, ethoxo)", "ωB97M-V": 2.18, "PBE0-D3(BJ)": 2.33, "r²SCAN-D4": 2.59, "B2GP-PLYP-D3(BJ)": 2.5}, {"member": "e⁻ + WF5(OiPr) → WF5 + OiPr⁻ (X = OiPr, isopropoxo)", "ωB97M-V": 2.14, "PBE0-D3(BJ)": 2.31, "r²SCAN-D4": 2.55, "B2GP-PLYP-D3(BJ)": 2.48}, {"member": "e⁻ + WF5(OtBu) → WF5 + OtBu⁻ (X = OtBu, tert-butoxo)", "ωB97M-V": 2.18, "PBE0-D3(BJ)": 2.36, "r²SCAN-D4": 2.58, "B2GP-PLYP-D3(BJ)": 2.54}, {"member": "e⁻ + WF5(OSiMe3) → WF5 + OSiMe3⁻ (X = OSiMe3, trimethylsiloxo)", "ωB97M-V": 1.66, "PBE0-D3(BJ)": 1.9, "r²SCAN-D4": 2.11, "B2GP-PLYP-D3(BJ)": 1.98}, {"member": "e⁻ + WF5(SH) → WF5 + SH⁻ (X = SH, sulfanyl)", "ωB97M-V": -0.1, "PBE0-D3(BJ)": 0.18, "r²SCAN-D4": 0.46, "B2GP-PLYP-D3(BJ)": 0.27, "CCSD(T)": 0.08}, {"member": "e⁻ + WF5(SMe) → WF5 + SMe⁻ (X = SMe, methanethiolato)", "note": "ωB97M-V lies 0.31 eV outside the other functionals' range for this value, so the main value is unsure. In smaller compounds of transition metals where it did so, CCSD(T) usually lay towards the others.", "ωB97M-V": 0.33, "PBE0-D3(BJ)": 0.65, "r²SCAN-D4": 0.95, "B2GP-PLYP-D3(BJ)": 0.76}], "agreement": {"margin": 0.05, "all methods": {"on_each_member's_sign": {"agree": 21, "disagree": 3}, "on_each_pair's_order": {"agree": 247, "disagree": 6, "too_close_to_tell": 23}}, "PBE0-D3(BJ) against ωB97M-V": {"on_each_member's_sign": {"agree": 22, "disagree": 2}, "on_each_pair's_order": {"agree": 259, "disagree": 0, "too_close_to_tell": 17}, "mean_difference": 0.211, "mean_absolute_difference_as_percent_of_the_mean_size": 13.1, "mean_absolute_difference_in_changes_between_members_as_percent_of_their_mean_size": 6.8}, "r²SCAN-D4 against ωB97M-V": {"on_each_member's_sign": {"agree": 21, "disagree": 3}, "on_each_pair's_order": {"agree": 256, "disagree": 1, "too_close_to_tell": 19}, "mean_difference": 0.45, "mean_absolute_difference_as_percent_of_the_mean_size": 27.9, "mean_absolute_difference_in_changes_between_members_as_percent_of_their_mean_size": 11.4}, "B2GP-PLYP-D3(BJ) against ωB97M-V": {"on_each_member's_sign": {"agree": 22, "disagree": 2}, "on_each_pair's_order": {"agree": 255, "disagree": 2, "too_close_to_tell": 19}, "mean_difference": 0.303, "mean_absolute_difference_as_percent_of_the_mean_size": 18.8, "mean_absolute_difference_in_changes_between_members_as_percent_of_their_mean_size": 8.9}, "CCSD(T) against ωB97M-V": {"on_each_member's_sign": {"agree": 5, "disagree": 1}, "on_each_pair's_order": {"agree": 15, "disagree": 0}, "mean_difference": 0.115, "mean_absolute_difference_as_percent_of_the_mean_size": 8.5, "mean_absolute_difference_in_changes_between_members_as_percent_of_their_mean_size": 3.9}}}, {"quantity": "the threshold at 0 K of dissociative ionisation, in eV", "methods_and_checks": ["A threshold is the least energy that an electron has to bring for the parts at rest, with no barrier or resonance calculated, and a negative one means that the step gives out energy. Single points in PySCF, in a triple-zeta basis with diffuse functions (quadruple zeta for CCSD(T)), on ωB97X-D3(BJ) structures, with a shared spin–orbit shift and, unless the value is vertical, zero-point energy. A member may never have been made. Each ion has the lowest form that any start reached. Other isomers weren't searched for, and may lie lower. The check that follows covers only the members that are marked as within it. On 16 measured thresholds of dissociative ionisation (of halomethanes, three hydrides and three carbonyls), ωB97M-V is off by a mean of 0.25 eV (2.1%), which passes the limit of 3% that was set beforehand, as do its trends."], "members": [{"member": "e⁻ + WHF5 → WF5⁺ + H + 2 e⁻ (X = H)", "ωB97M-V": 11.09, "PBE0-D3(BJ)": 10.97, "r²SCAN-D4": 10.94, "B2GP-PLYP-D3(BJ)": 10.94, "CCSD(T)": 11.1}, {"member": "e⁻ + WEtF5 → WF5⁺ + C2H5 + 2 e⁻ (X = Et)", "ωB97M-V": 11.03, "PBE0-D3(BJ)": 10.91, "r²SCAN-D4": 10.76, "B2GP-PLYP-D3(BJ)": 10.97}, {"member": "e⁻ + W(iPr)F5 → WF5⁺ + iPr + 2 e⁻ (X = iPr, isopropyl)", "ωB97M-V": 10.95, "PBE0-D3(BJ)": 10.82, "r²SCAN-D4": 10.68, "B2GP-PLYP-D3(BJ)": 10.94}, {"member": "e⁻ + W(tBu)F5 → WF5⁺ + tBu + 2 e⁻ (X = tBu, tert-butyl)", "ωB97M-V": 10.85, "PBE0-D3(BJ)": 10.66, "r²SCAN-D4": 10.54, "B2GP-PLYP-D3(BJ)": 10.87}, {"member": "e⁻ + W(CF3)F5 → WF5⁺ + CF3 + 2 e⁻ (X = CF3, trifluoromethyl)", "ωB97M-V": 10.88, "PBE0-D3(BJ)": 10.68, "r²SCAN-D4": 10.67, "B2GP-PLYP-D3(BJ)": 10.74}, {"member": "e⁻ + W(vinyl)F5 → WF5⁺ + C2H3 + 2 e⁻ (X = vinyl, vinyl)", "ωB97M-V": 11.47, "PBE0-D3(BJ)": 11.39, "r²SCAN-D4": 11.25, "B2GP-PLYP-D3(BJ)": 11.5}, {"member": "e⁻ + WPhF5 → WF5⁺ + Ph + 2 e⁻ (X = Ph)", "ωB97M-V": 11.56, "PBE0-D3(BJ)": 11.47, "r²SCAN-D4": 11.34, "B2GP-PLYP-D3(BJ)": 11.67}, {"member": "e⁻ + W(SiMe3)F5 → WF5⁺ + SiMe3 + 2 e⁻ (X = SiMe3, trimethylsilyl)", "ωB97M-V": 11.15, "PBE0-D3(BJ)": 10.9, "r²SCAN-D4": 10.73, "B2GP-PLYP-D3(BJ)": 11.05}, {"member": "e⁻ + WF6 → WF5⁺ + F + 2 e⁻ (X = F)", "ωB97M-V": 14.09, "PBE0-D3(BJ)": 13.96, "r²SCAN-D4": 14.12, "B2GP-PLYP-D3(BJ)": 14.06, "CCSD(T)": 14.12}, {"member": "e⁻ + WF5Cl → WF5⁺ + Cl + 2 e⁻ (X = Cl)", "ωB97M-V": 12.29, "PBE0-D3(BJ)": 12.29, "r²SCAN-D4": 12.37, "B2GP-PLYP-D3(BJ)": 12.32, "CCSD(T)": 12.32}, {"member": "e⁻ + WF5(NCO) → WF5⁺ + NCO + 2 e⁻ (X = NCO, isocyanato)", "ωB97M-V": 12.73, "PBE0-D3(BJ)": 12.79, "r²SCAN-D4": 12.75, "B2GP-PLYP-D3(BJ)": 12.95}, {"member": "e⁻ + WF5(NH2) → WF5⁺ + NH2 + 2 e⁻ (X = NH2, amido)", "ωB97M-V": 12.41, "PBE0-D3(BJ)": 12.33, "r²SCAN-D4": 12.24, "B2GP-PLYP-D3(BJ)": 12.43, "CCSD(T)": 12.49}, {"member": "e⁻ + WF5(NHMe) → WF5⁺ + NHMe + 2 e⁻ (X = NHMe, methylamido)", "ωB97M-V": 12.31, "PBE0-D3(BJ)": 12.23, "r²SCAN-D4": 12.13, "B2GP-PLYP-D3(BJ)": 12.42}, {"member": "e⁻ + WF5(NHtBu) → WF5⁺ + NHtBu + 2 e⁻ (X = NHtBu, tert-butylamido)", "ωB97M-V": 12.32, "PBE0-D3(BJ)": 12.23, "r²SCAN-D4": 12.12, "B2GP-PLYP-D3(BJ)": 12.48}, {"member": "e⁻ + WF5(NEtMe) → WF5⁺ + NEtMe + 2 e⁻ (X = NEtMe, ethylmethylamido)", "ωB97M-V": 12.13, "PBE0-D3(BJ)": 12.04, "r²SCAN-D4": 11.95, "B2GP-PLYP-D3(BJ)": 12.34}, {"member": "e⁻ + WF5(NEt2) → WF5⁺ + NEt2 + 2 e⁻ (X = NEt2, diethylamido)", "ωB97M-V": 12.15, "PBE0-D3(BJ)": 12.06, "r²SCAN-D4": 11.97, "B2GP-PLYP-D3(BJ)": 12.39}, {"member": "e⁻ + WF5(NiPr2) → WF5⁺ + NiPr2 + 2 e⁻ (X = NiPr2, diisopropylamido)", "ωB97M-V": 12.08, "PBE0-D3(BJ)": 11.97, "r²SCAN-D4": 11.87, "B2GP-PLYP-D3(BJ)": 12.33}, {"member": "e⁻ + WF5(OH) → WF5⁺ + OH + 2 e⁻ (X = OH, hydroxo)", "ωB97M-V": 13.17, "PBE0-D3(BJ)": 13.06, "r²SCAN-D4": 13.09, "B2GP-PLYP-D3(BJ)": 13.18, "CCSD(T)": 13.23}, {"member": "e⁻ + WF5(OEt) → WF5⁺ + OEt + 2 e⁻ (X = OEt, ethoxo)", "note": "OEt keeps 1 imaginary mode, of up to 64i cm⁻¹, which pushing the atoms that way didn't remove.", "ωB97M-V": 12.91, "PBE0-D3(BJ)": 12.79, "r²SCAN-D4": 12.78, "B2GP-PLYP-D3(BJ)": 13.1}, {"member": "e⁻ + WF5(OiPr) → WF5⁺ + OiPr + 2 e⁻ (X = OiPr, isopropoxo)", "ωB97M-V": 13.05, "PBE0-D3(BJ)": 12.94, "r²SCAN-D4": 12.92, "B2GP-PLYP-D3(BJ)": 13.25}, {"member": "e⁻ + WF5(OtBu) → WF5⁺ + OtBu + 2 e⁻ (X = OtBu, tert-butoxo)", "ωB97M-V": 13.14, "PBE0-D3(BJ)": 13.03, "r²SCAN-D4": 12.99, "B2GP-PLYP-D3(BJ)": 13.36}, {"member": "e⁻ + WF5(OSiMe3) → WF5⁺ + OSiMe3 + 2 e⁻ (X = OSiMe3, trimethylsiloxo)", "ωB97M-V": 13.73, "PBE0-D3(BJ)": 13.64, "r²SCAN-D4": 13.58, "B2GP-PLYP-D3(BJ)": 13.94}, {"member": "e⁻ + WF5(SH) → WF5⁺ + SH + 2 e⁻ (X = SH, sulfanyl)", "ωB97M-V": 11.35, "PBE0-D3(BJ)": 11.37, "r²SCAN-D4": 11.37, "B2GP-PLYP-D3(BJ)": 11.44, "CCSD(T)": 11.43}, {"member": "e⁻ + WF5(SMe) → WF5⁺ + SMe + 2 e⁻ (X = SMe, methanethiolato)", "ωB97M-V": 11.31, "PBE0-D3(BJ)": 11.34, "r²SCAN-D4": 11.35, "B2GP-PLYP-D3(BJ)": 11.48}], "agreement": {"margin": 0.05, "all methods": {"on_each_member's_sign": {"agree": 24, "disagree": 0}, "on_each_pair's_order": {"agree": 247, "disagree": 10, "too_close_to_tell": 19}}, "PBE0-D3(BJ) against ωB97M-V": {"on_each_member's_sign": {"agree": 24, "disagree": 0}, "on_each_pair's_order": {"agree": 262, "disagree": 1, "too_close_to_tell": 13}, "mean_difference": -0.095, "mean_absolute_difference_as_percent_of_the_mean_size": 0.9, "mean_absolute_difference_in_changes_between_members_as_percent_of_their_mean_size": 6.8}, "r²SCAN-D4 against ωB97M-V": {"on_each_member's_sign": {"agree": 24, "disagree": 0}, "on_each_pair's_order": {"agree": 258, "disagree": 4, "too_close_to_tell": 14}, "mean_difference": -0.152, "mean_absolute_difference_as_percent_of_the_mean_size": 1.4, "mean_absolute_difference_in_changes_between_members_as_percent_of_their_mean_size": 12.4}, "B2GP-PLYP-D3(BJ) against ωB97M-V": {"on_each_member's_sign": {"agree": 24, "disagree": 0}, "on_each_pair's_order": {"agree": 256, "disagree": 2, "too_close_to_tell": 18}, "mean_difference": 0.0833, "mean_absolute_difference_as_percent_of_the_mean_size": 1.0, "mean_absolute_difference_in_changes_between_members_as_percent_of_their_mean_size": 13.3}, "CCSD(T) against ωB97M-V": {"on_each_member's_sign": {"agree": 6, "disagree": 0}, "on_each_pair's_order": {"agree": 15, "disagree": 0}, "mean_difference": 0.0483, "mean_absolute_difference_as_percent_of_the_mean_size": 0.4, "mean_absolute_difference_in_changes_between_members_as_percent_of_their_mean_size": 2.6}}}, {"quantity": "the threshold at 0 K of dissociative attachment, with the electron on what remains, in eV", "methods_and_checks": ["A threshold is the least energy that an electron has to bring for the parts at rest, with no barrier or resonance calculated, and a negative one means that the step gives out energy. Single points in PySCF, in a triple-zeta basis with diffuse functions (quadruple zeta for CCSD(T)), on ωB97X-D3(BJ) structures, with a shared spin–orbit shift and, unless the value is vertical, zero-point energy. A member may never have been made. Each ion has the lowest form that any start reached. Other isomers weren't searched for, and may lie lower. Thresholds of attachment aren't checked against measurements."], "members": [{"member": "e⁻ + WHF5 → WF5⁻ + H (X = H)", "ωB97M-V": -0.44, "PBE0-D3(BJ)": -0.28, "r²SCAN-D4": 0.11, "B2GP-PLYP-D3(BJ)": -0.33, "CCSD(T)": -0.41}, {"member": "e⁻ + WEtF5 → WF5⁻ + C2H5 (X = Et)", "ωB97M-V": -0.5, "PBE0-D3(BJ)": -0.34, "r²SCAN-D4": -0.07, "B2GP-PLYP-D3(BJ)": -0.29}, {"member": "e⁻ + W(iPr)F5 → WF5⁻ + iPr (X = iPr, isopropyl)", "ωB97M-V": -0.57, "PBE0-D3(BJ)": -0.43, "r²SCAN-D4": -0.15, "B2GP-PLYP-D3(BJ)": -0.33}, {"member": "e⁻ + W(tBu)F5 → WF5⁻ + tBu (X = tBu, tert-butyl)", "ωB97M-V": -0.68, "PBE0-D3(BJ)": -0.59, "r²SCAN-D4": -0.29, "B2GP-PLYP-D3(BJ)": -0.4}, {"member": "e⁻ + W(CF3)F5 → WF5⁻ + CF3 (X = CF3, trifluoromethyl)", "ωB97M-V": -0.65, "PBE0-D3(BJ)": -0.57, "r²SCAN-D4": -0.15, "B2GP-PLYP-D3(BJ)": -0.53}, {"member": "e⁻ + W(vinyl)F5 → WF5⁻ + C2H3 (X = vinyl, vinyl)", "ωB97M-V": -0.06, "PBE0-D3(BJ)": 0.14, "r²SCAN-D4": 0.43, "B2GP-PLYP-D3(BJ)": 0.23}, {"member": "e⁻ + WPhF5 → WF5⁻ + Ph (X = Ph)", "ωB97M-V": 0.03, "PBE0-D3(BJ)": 0.22, "r²SCAN-D4": 0.51, "B2GP-PLYP-D3(BJ)": 0.41}, {"member": "e⁻ + W(SiMe3)F5 → WF5⁻ + SiMe3 (X = SiMe3, trimethylsilyl)", "ωB97M-V": -0.38, "PBE0-D3(BJ)": -0.35, "r²SCAN-D4": -0.1, "B2GP-PLYP-D3(BJ)": -0.21}, {"member": "e⁻ + WF6 → WF5⁻ + F (X = F)", "note": "CCSD(T) is unsure, since its triples move it by 0.60 eV for this value.", "ωB97M-V": 2.57, "PBE0-D3(BJ)": 2.71, "r²SCAN-D4": 3.29, "B2GP-PLYP-D3(BJ)": 2.79, "CCSD(T)": 2.62}, {"member": "e⁻ + WF5Cl → WF5⁻ + Cl (X = Cl)", "note": "CCSD(T) is unsure, since its triples move it by 0.66 eV for this value.", "ωB97M-V": 0.76, "PBE0-D3(BJ)": 1.04, "r²SCAN-D4": 1.54, "B2GP-PLYP-D3(BJ)": 1.05, "CCSD(T)": 0.82}, {"member": "e⁻ + WF5(NCO) → WF5⁻ + NCO (X = NCO, isocyanato)", "note": "ωB97M-V lies 0.34 eV outside the other functionals' range for this value, so the main value is unsure. In smaller compounds of transition metals where it did so, CCSD(T) usually lay towards the others.", "ωB97M-V": 1.2, "PBE0-D3(BJ)": 1.54, "r²SCAN-D4": 1.93, "B2GP-PLYP-D3(BJ)": 1.68}, {"member": "e⁻ + WF5(NH2) → WF5⁻ + NH2 (X = NH2, amido)", "ωB97M-V": 0.89, "PBE0-D3(BJ)": 1.08, "r²SCAN-D4": 1.41, "B2GP-PLYP-D3(BJ)": 1.16, "CCSD(T)": 0.98}, {"member": "e⁻ + WF5(NHMe) → WF5⁻ + NHMe (X = NHMe, methylamido)", "ωB97M-V": 0.78, "PBE0-D3(BJ)": 0.98, "r²SCAN-D4": 1.3, "B2GP-PLYP-D3(BJ)": 1.16}, {"member": "e⁻ + WF5(NHtBu) → WF5⁻ + NHtBu (X = NHtBu, tert-butylamido)", "ωB97M-V": 0.8, "PBE0-D3(BJ)": 0.98, "r²SCAN-D4": 1.29, "B2GP-PLYP-D3(BJ)": 1.21}, {"member": "e⁻ + WF5(NEtMe) → WF5⁻ + NEtMe (X = NEtMe, ethylmethylamido)", "ωB97M-V": 0.6, "PBE0-D3(BJ)": 0.79, "r²SCAN-D4": 1.13, "B2GP-PLYP-D3(BJ)": 1.07}, {"member": "e⁻ + WF5(NEt2) → WF5⁻ + NEt2 (X = NEt2, diethylamido)", "ωB97M-V": 0.63, "PBE0-D3(BJ)": 0.81, "r²SCAN-D4": 1.14, "B2GP-PLYP-D3(BJ)": 1.12}, {"member": "e⁻ + WF5(NiPr2) → WF5⁻ + NiPr2 (X = NiPr2, diisopropylamido)", "ωB97M-V": 0.56, "PBE0-D3(BJ)": 0.72, "r²SCAN-D4": 1.04, "B2GP-PLYP-D3(BJ)": 1.06}, {"member": "e⁻ + WF5(OH) → WF5⁻ + OH (X = OH, hydroxo)", "ωB97M-V": 1.65, "PBE0-D3(BJ)": 1.81, "r²SCAN-D4": 2.27, "B2GP-PLYP-D3(BJ)": 1.92, "CCSD(T)": 1.73}, {"member": "e⁻ + WF5(OEt) → WF5⁻ + OEt (X = OEt, ethoxo)", "note": "OEt keeps 1 imaginary mode, of up to 64i cm⁻¹, which pushing the atoms that way didn't remove.", "ωB97M-V": 1.38, "PBE0-D3(BJ)": 1.55, "r²SCAN-D4": 1.96, "B2GP-PLYP-D3(BJ)": 1.83}, {"member": "e⁻ + WF5(OiPr) → WF5⁻ + OiPr (X = OiPr, isopropoxo)", "ωB97M-V": 1.52, "PBE0-D3(BJ)": 1.69, "r²SCAN-D4": 2.09, "B2GP-PLYP-D3(BJ)": 1.98}, {"member": "e⁻ + WF5(OtBu) → WF5⁻ + OtBu (X = OtBu, tert-butoxo)", "ωB97M-V": 1.61, "PBE0-D3(BJ)": 1.78, "r²SCAN-D4": 2.16, "B2GP-PLYP-D3(BJ)": 2.09}, {"member": "e⁻ + WF5(OSiMe3) → WF5⁻ + OSiMe3 (X = OSiMe3, trimethylsiloxo)", "ωB97M-V": 2.21, "PBE0-D3(BJ)": 2.39, "r²SCAN-D4": 2.75, "B2GP-PLYP-D3(BJ)": 2.67}, {"member": "e⁻ + WF5(SH) → WF5⁻ + SH (X = SH, sulfanyl)", "note": "CCSD(T) is unsure, since its triples move it by 0.67 eV for this value.", "ωB97M-V": -0.18, "PBE0-D3(BJ)": 0.13, "r²SCAN-D4": 0.54, "B2GP-PLYP-D3(BJ)": 0.17, "CCSD(T)": -0.07}, {"member": "e⁻ + WF5(SMe) → WF5⁻ + SMe (X = SMe, methanethiolato)", "note": "ωB97M-V lies 0.31 eV outside the other functionals' range for this value, so the main value is unsure. In smaller compounds of transition metals where it did so, CCSD(T) usually lay towards the others.", "ωB97M-V": -0.22, "PBE0-D3(BJ)": 0.09, "r²SCAN-D4": 0.52, "B2GP-PLYP-D3(BJ)": 0.22}], "agreement": {"margin": 0.05, "all methods": {"on_each_member's_sign": {"agree": 19, "disagree": 4, "too_close_to_tell": 1}, "on_each_pair's_order": {"agree": 246, "disagree": 10, "too_close_to_tell": 20}}, "PBE0-D3(BJ) against ωB97M-V": {"on_each_member's_sign": {"agree": 20, "disagree": 3, "too_close_to_tell": 1}, "on_each_pair's_order": {"agree": 262, "disagree": 1, "too_close_to_tell": 13}, "mean_difference": 0.183, "mean_absolute_difference_as_percent_of_the_mean_size": 21.0, "mean_absolute_difference_in_changes_between_members_as_percent_of_their_mean_size": 6.9}, "r²SCAN-D4 against ωB97M-V": {"on_each_member's_sign": {"agree": 19, "disagree": 4, "too_close_to_tell": 1}, "on_each_pair's_order": {"agree": 257, "disagree": 4, "too_close_to_tell": 15}, "mean_difference": 0.547, "mean_absolute_difference_as_percent_of_the_mean_size": 63.0, "mean_absolute_difference_in_changes_between_members_as_percent_of_their_mean_size": 12.4}, "B2GP-PLYP-D3(BJ) against ωB97M-V": {"on_each_member's_sign": {"agree": 20, "disagree": 3, "too_close_to_tell": 1}, "on_each_pair's_order": {"agree": 256, "disagree": 2, "too_close_to_tell": 18}, "mean_difference": 0.343, "mean_absolute_difference_as_percent_of_the_mean_size": 39.4, "mean_absolute_difference_in_changes_between_members_as_percent_of_their_mean_size": 13.2}, "CCSD(T) against ωB97M-V": {"on_each_member's_sign": {"agree": 6, "disagree": 0}, "on_each_pair's_order": {"agree": 15, "disagree": 0}, "mean_difference": 0.07, "mean_absolute_difference_as_percent_of_the_mean_size": 6.5, "mean_absolute_difference_in_changes_between_members_as_percent_of_their_mean_size": 2.6}}}]}